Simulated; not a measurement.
{"formula": "CsNa3Pa4O12", "space_group": "Im-3", "property": "spin–orbit splittings at the band edges", "method": {"name": "r²SCAN with spin–orbit coupling", "program": "dft", "known_error": "In our tests on 11 semiconductors with no atom heavier than tellurium, r²SCAN's split-off energies were typically 5% under the measured ones (in Carrier and Wei, arXiv:cond-mat/0403409), while its gaps are usually too narrow, and its spin splittings have had only one test against measurement (Sakano et al., arXiv:1205.3005)."}, "notes": ["The bands, and so the gap, were made self-consistent with spin–orbit coupling, with no atom moved.", "The crystal has an inversion, which with time reversal keeps every level twofold, so no band's spins are split.", "The remaining notes are on the crystal's structure and ground state.", "Few compounds of Pa have been made, so a missing competing phase is likelier than usual.", "Where empty 5f levels set the gap, that in r²SCAN can be far narrower than a hybrid functional's, and we haven't tested it against measurement.", "With spin–orbit coupling a gap in r²SCAN is usually too narrow, so it needn't be nearer the real one than the gap without."], "caution": "Some of these results are doubtful; see the notes after them.", "values": {"r²SCAN_gap_without_the_coupling_eV": 3.43, "r²SCAN_gap_with_the_coupling_eV": 2.82, "valence_top_at": "Γ", "conduction_bottom_at": "H", "valence_spin_splitting_meV": 0, "valence_spin_splitting_coefficient_α_eV_Å": 0, "conduction_spin_splitting_meV": 0, "conduction_spin_splitting_coefficient_α_eV_Å": 0}, "structure": {"cell": {"a": 8.497}, "sites": [["Cs", "2a", 0, 0, 0], ["Na", "6b", 0, 0.5, 0.5], ["Pa", "8c", 0.25, 0.25, 0.25], ["O", "24g", 0, 0.2056, 0.2946]], "relaxed_in": "r²SCAN", "starting_structure": "a calculated one from the Alexandria database"}, "ground_state": {"method": "r²SCAN", "program": "dft", "energy_above_hull_meV_per_atom": 28, "magnetic_order": "none"}, "notes_on_the_results": {"notes": ["Without the coupling, the valence edge at Γ is a threefold level. With it, the second pair of levels there lies under 1 meV lower than the first, and the third 903 meV lower. The closest fit to one threefold level has a split-off energy of 903 meV. That doesn't count as a value, since without the coupling another level lies 534 meV lower, and the coupling here may be strong enough to mingle the two.", "Without the coupling, the conduction edge isn't a threefold level that lies clear of the other bands, so it gets no split-off energy."]}, "run_times": {"this_property": ["r²SCAN+SOC single point with band energies (20 atoms, 3×3×3 k-mesh, with a search for the band edges over many further k-points): 11 s on 16 vCPUs (Intel Xeon)."]}}